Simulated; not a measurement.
{"formula": "K2Ag2SrCl6", "space_group": "C2/m", "property": "spin–orbit splittings at the band edges", "method": {"name": "r²SCAN with spin–orbit coupling", "program": "dft", "known_error": "In our tests on 11 semiconductors with no atom heavier than tellurium, r²SCAN's split-off energies were typically 5% under the measured ones (in Carrier and Wei, arXiv:cond-mat/0403409), while its gaps are usually too narrow, and its spin splittings have had only one test against measurement (Sakano et al., arXiv:1205.3005)."}, "notes": ["The bands, and so the gap, were made self-consistent with spin–orbit coupling, with no atom moved.", "The crystal has an inversion, which with time reversal keeps every level twofold, so no band's spins are split.", "Coordinates of k are in the reciprocal axes of the conventional cell.", "The remaining notes are on the crystal's structure and ground state.", "r²SCAN+rVV10 puts Cu's and Ag's filled d levels too high, so such a compound's gap is typically 1 to 2 eV too narrow, and can close."], "structure": {"cell": {"a": 13.668, "b": 7.446, "c": 7.128, "beta": 117.56}, "sites": [["K", "4i", 0.2412, 0, 0.6719], ["Ag", "4i", 0.4282, 0, 0.2819], ["Sr", "2a", 0, 0, 0], ["Cl", "4i", 0.2267, 0, 0.0884], ["Cl", "8j", 0.0731, 0.2586, 0.3349]], "relaxed_in": "r²SCAN+rVV10", "starting_structure": "a calculated one from the Alexandria database"}, "values": {"r²SCAN_gap_without_the_coupling_eV": 3.5, "r²SCAN_gap_with_the_coupling_eV": 3.47, "valence_top_at": "zone-boundary point k = (0, 0, 0.5)", "conduction_bottom_at": "Γ", "valence_spin_splitting_meV": 0, "valence_spin_splitting_coefficient_α_eV_Å": 0, "conduction_spin_splitting_meV": 0, "conduction_spin_splitting_coefficient_α_eV_Å": 0}, "ground_state": {"method": "r²SCAN+rVV10", "program": "dft", "energy_above_hull_meV_per_atom": 85, "magnetic_order": "none"}, "notes_on_the_results": {"notes": ["Without the coupling, neither edge is a threefold level that lies clear of the other bands, so no split-off energy is given."]}, "run_times": {"this_property": ["r²SCAN single point, 2 runs (11 atoms): 11 s (30 k-points) and 19 s (135 k-points) on 4 vCPUs (Intel Xeon).", "r²SCAN single point with band energies (11 atoms, 30 k-points, bands at 76 k-points): 7 s on 16 vCPUs (Intel Xeon).", "r²SCAN single point with band energies (11 atoms, 30 k-points, bands at 21 k-points): 15 s on 4 vCPUs (Intel Xeon).", "r²SCAN+SOC single point with band energies (11 atoms, 30 k-points, with a search for the band edges over many further k-points): 23 s on 16 vCPUs (Intel Xeon).", "Together these used 11 vCPU-minutes."]}}